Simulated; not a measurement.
{"material": "I4₁/amd MoB(001) on Fm-3m NdSe(100)", "family": "joints between two conductors", "design": {"substrate": "NdSe", "film": "MoB", "fit": 1}, "method": "One abrupt interface between two stoichiometric slabs in vacuum, at 0 K, with the film strained to the substrate. Indices are on the axes of each space group's standard setting. Each crystal was relaxed beforehand in r²SCAN+rVV10 in VASP. The learned potential PET-MAD ranked its faces and endings, and with D3 chose the arrangement, and but for magnetic metals and some other magnets set the film's thinning and inner displacements and each slab's far face, which DFT holds as they are. r²SCAN+rVV10 in our DFT code (PAW, 480 eV, dipole correction) relaxed up to 6 Å on each side of the interface, and the same atoms of each slab alone, for up to three pairs of endings. The values are those of the pair with the highest work of separation less the cost of its two cuts, which is the potential's less what the bare slabs gain in DFT.", "check_against_measurements": {"summary": "The works were compared with published values for 30 pairs. The 6 pairs of solid elements, whose values rest on estimated surface energies, were 0.27 J/m² off (root mean square), but the 24 of a metal on a carbide, nitride or boride, mostly measured as liquid drops and then raised by 28% (the median by which the solid metals' calculated surface energies exceed their liquids' measured surface tensions), were 1.3 J/m² too high on average, and their differences hardly beat predicting none (1.15 against 1.26 J/m²). The work functions of 41 faces, nearly all of elements, were 0.31 eV off, and 0.11 eV too low on average. Works between other compounds, and the distance, are unchecked. About a fifth of the library was added after this comparison: most of its magnets, ordered alloys and semimetals, every crystal of over 24 atoms, and those with Pr, Nd or a noble gas.", "properties": {"work of separation": {"bar": "missed, with an error in a change of 1.18 J/m², against a bar of 0.45 and 1.44 for predicting no change", "least_change_taken_as_resolved": "1.45 J/m²"}, "contact potential": {"bar": "missed, with an error in a change of 0.41 eV, against a bar of 0.30 and 0.82 for predicting no change", "least_change_taken_as_resolved": "0.45 eV"}}}, "warnings": ["The 4f electrons of Nd are held in the core, as for a trivalent atom, by pslibrary's PAW files with an added f projector that was set by agreement with VASP.", "Nothing tests how far the two crystals would react in time, or whether this interface could be grown. Other faces, endings or oxygen contents can give very different values."], "substrate": {"formula": "NdSe", "space_group": "Fm-3m", "lattice_lengths_A": [5.956, 5.956, 5.956], "face": "(100)", "cells_in_the_ending": 1, "outer_planes_before_relaxing": "NdSe, NdSe at 3.0 Å", "on_the_relaxed_bare_face": "each element's outermost atom lies at a depth of 0.0 Å for Se and 0.4 Å for Nd", "bare_work_function_eV": 2.51}, "film": {"formula": "MoB", "space_group": "I4_1/amd", "lattice_lengths_A": [3.115, 3.115, 16.951], "face": "(001)", "cells_in_the_ending": 1, "outer_planes_before_relaxing": "B, Mo at 0.7 Å, Mo at 2.5 Å", "on_the_relaxed_bare_face": "each element's outermost atom lies at a depth of 0.0 Å for B and 0.4 Å for Mo", "note": "The lattice lengths are the unstrained crystal's, and the bare levels the strained film's.", "bare_work_function_eV": 4.67}, "fit": "9 cells of MoB(001) on 5 of NdSe(100), with [100] along [01-3], in 88.7 Å² and 148 atoms; the film is strained by +0.8% and +0.8% in the plane and −0.4% along its normal", "values": {"work_of_separation_J_per_m2": 1.89, "shortest_distance_across_A": 2.64, "contact_potential_eV": 2.16}, "standard_errors": {}, "definitions": {"work_of_separation_J_per_m2": "The energy to part the interface into two relaxed slabs, with the film still strained.", "shortest_distance_across_A": "The shortest distance between an atom of the substrate and one of the film.", "contact_potential_eV": "The film's work function less the substrate's, on the bare faces that join."}, "search": ["the learned potential PET-MAD, with D3's dispersion, relaxed 32 placings, and has a work of separation of 2.02 J/m² for this one", "NdSe ends, before relaxing and in one cell of its face, in NdSe, NdSe at 3.0 Å", "MoB ends, before relaxing and in one cell of its face, in B, Mo at 0.7 Å, Mo at 2.5 Å", "the potential has no spin, and was given La in place of Nd"], "other_endings": [], "bonding": "shortest distance across 2.64 Å (B–Nd, the film's atom first); contacts within 1.17 times their covalent radii and 0.7 Å of both atoms' shortest: B–Nd 13.5 per nm² at 2.64–3.28 Å, Mo–Nd 5.6 per nm² at 2.86–3.17 Å", "structure": {"cell_A": [[4.212, 8.423, 0.0], [-8.423, 4.212, 0.0], [0.0, 0.0, 38.4]], "symbols": "Nd Se Nd Se Nd Se Nd Se Nd Se Nd Se Nd Se Nd Se Nd Se Nd Se Nd Se Nd Se Nd Se Nd Se Nd Se Nd Se Nd Se Nd Se Nd Se Nd Se B Mo Mo B B Mo Mo B B Mo Mo B B Mo Mo B B Mo Mo B B Mo Mo B B Mo Mo B B Mo Mo B B Mo Mo B B Mo Mo B B Mo Mo B B Mo Mo B B Mo Mo B B Mo Mo B B Mo Mo B B Mo Mo B B Mo Mo B B Mo Mo B B Mo Mo B B Mo Mo B B Mo Mo B B Mo Mo B B Mo Mo B B Mo Mo B B Mo Mo B B Mo Mo B B Mo Mo B", "substrate_atoms": 40, "positions_from_the_learned_potential_A": [[-2.11, 6.32, 7.73], [-4.21, 4.22, 7.41], [-4.21, 4.21, 10.61], [-2.11, 6.32, 10.65], [-2.1, 6.33, 13.67], [-4.2, 4.22, 13.74], [-4.18, 4.2, 17.45], [-2.08, 6.35, 16.61], [-2.11, 10.54, 7.73], [-4.21, 8.43, 7.41], [-4.21, 8.43, 10.61], [-2.11, 10.53, 10.65], [-2.1, 10.54, 13.68], [-4.21, 8.43, 13.74], [-4.21, 8.4, 17.54], [-2.13, 10.56, 16.63], [-6.32, 6.32, 7.73], [-0.0, 0.01, 7.41], [-0.0, 0.0, 10.61], [-6.32, 6.32, 10.65], [-6.31, 6.32, 13.67], [-8.42, 4.22, 13.74], [-0.01, 0.04, 17.46], [-6.29, 6.31, 16.63], [2.1, 6.32, 7.73], [-0.0, 4.22, 7.41], [-0.0, 4.21, 10.61], [2.11, 6.32, 10.65], [2.11, 6.32, 13.69], [0.01, 4.22, 13.74], [-0.03, 4.21, 17.45], [2.1, 6.3, 16.65], [-2.11, 2.11, 7.73], [-0.0, 8.43, 7.41], [-0.0, 8.43, 10.61], [-2.11, 2.11, 10.65], [-2.1, 2.11, 13.65], [0.01, 8.43, 13.74], [0.03, 8.46, 17.46], [-2.1, 2.12, 16.57], [-0.64, 5.02, 30.99], [1.47, 5.72, 30.65], [-0.64, 5.02, 28.76], [1.47, 5.72, 28.14], [0.06, 6.43, 27.07], [2.17, 7.13, 26.37], [0.06, 6.42, 24.6], [2.17, 7.13, 23.91], [-1.34, 7.12, 22.84], [0.75, 7.83, 22.21], [-1.37, 7.12, 20.34], [0.76, 7.83, 19.97], [0.77, 7.83, 30.99], [2.87, 8.53, 30.65], [0.77, 7.83, 28.76], [2.87, 8.53, 28.14], [1.47, 9.23, 27.07], [-0.64, 1.51, 26.37], [1.47, 9.24, 24.61], [-0.64, 1.51, 23.91], [0.07, 9.94, 22.86], [-2.04, 2.22, 22.21], [0.06, 9.95, 20.37], [-2.05, 2.21, 19.89], [-2.04, 2.22, 30.99], [0.06, 2.92, 30.65], [-2.04, 2.21, 28.76], [0.06, 2.92, 28.14], [-1.34, 3.62, 27.07], [0.77, 4.32, 26.37], [-1.34, 3.62, 24.61], [0.77, 4.32, 23.91], [-2.74, 4.32, 22.86], [-0.62, 5.01, 22.2], [-2.72, 4.32, 20.36], [-0.64, 5.02, 19.95], [-6.25, 7.83, 30.99], [-4.15, 8.53, 30.65], [-6.25, 7.83, 28.76], [-4.15, 8.53, 28.14], [-5.55, 9.23, 27.07], [-3.45, 9.94, 26.37], [-5.56, 9.24, 24.6], [-3.45, 9.93, 23.9], [1.47, 5.73, 22.84], [-4.85, 10.65, 22.19], [1.48, 5.73, 20.33], [-4.83, 10.64, 19.87], [-4.85, 10.64, 30.99], [-2.75, 11.34, 30.65], [-4.85, 10.64, 28.76], [-2.75, 11.34, 28.14], [-4.15, 12.04, 27.07], [-6.25, 4.32, 26.37], [-4.15, 12.04, 24.6], [-6.25, 4.32, 23.91], [2.87, 8.53, 22.86], [-7.66, 5.01, 22.2], [2.85, 8.52, 20.36], [-7.66, 5.02, 19.95], [-7.66, 5.02, 30.99], [-5.55, 5.72, 30.65], [-7.66, 5.02, 28.76], [-5.55, 5.72, 28.14], [-6.96, 6.43, 27.07], [-4.85, 7.13, 26.37], [-6.95, 6.43, 24.6], [-4.85, 7.13, 23.9], [0.06, 2.91, 22.86], [-6.27, 7.83, 22.18], [0.06, 2.89, 20.36], [-6.27, 7.85, 19.86], [-3.45, 6.43, 30.99], [-1.34, 7.13, 30.65], [-3.45, 6.43, 28.76], [-1.34, 7.13, 28.14], [-2.75, 7.83, 27.07], [-0.64, 8.53, 26.37], [-2.74, 7.83, 24.6], [-0.64, 8.53, 23.91], [-4.15, 8.53, 22.88], [-2.03, 9.23, 22.19], [-4.15, 8.54, 20.46], [-2.03, 9.21, 19.87], [-2.04, 9.24, 30.99], [0.06, 9.94, 30.65], [-2.04, 9.23, 28.76], [0.06, 9.94, 28.14], [-1.34, 10.64, 27.07], [-3.45, 2.92, 26.37], [-1.34, 10.64, 24.6], [-3.45, 2.92, 23.91], [-2.74, 11.33, 22.84], [-4.84, 3.63, 22.21], [-2.74, 11.32, 20.34], [-4.86, 3.62, 19.96], [-4.85, 3.62, 30.99], [-2.75, 4.32, 30.65], [-4.85, 3.62, 28.76], [-2.75, 4.32, 28.14], [-4.15, 5.02, 27.07], [-2.04, 5.73, 26.37], [-4.15, 5.03, 24.6], [-2.04, 5.72, 23.9], [-5.56, 5.73, 22.84], [-3.45, 6.41, 22.19], [-5.56, 5.75, 20.33], [-3.47, 6.41, 19.86]], "relaxed_positions_A": [[-2.11, 6.32, 7.73], [-4.21, 4.22, 7.41], [-4.21, 4.21, 10.61], [-2.11, 6.32, 10.65], [-2.09, 6.33, 13.64], [-4.2, 4.22, 13.68], [-4.13, 4.2, 17.37], [-2.06, 6.37, 16.55], [-2.11, 10.54, 7.73], [-4.21, 8.43, 7.41], [-4.21, 8.43, 10.61], [-2.11, 10.53, 10.65], [-2.1, 10.54, 13.64], [-4.21, 8.43, 13.68], [-4.2, 8.43, 17.37], [-2.12, 10.58, 16.56], [-6.32, 6.32, 7.73], [-0.0, 0.01, 7.41], [-0.0, 0.0, 10.61], [-6.32, 6.32, 10.65], [-6.3, 6.32, 13.64], [-8.42, 4.22, 13.68], [-0.02, 0.03, 17.38], [-6.27, 6.3, 16.57], [2.1, 6.32, 7.73], [-0.0, 4.22, 7.41], [-0.0, 4.21, 10.61], [2.11, 6.32, 10.65], [2.11, 6.32, 13.65], [0.01, 4.21, 13.68], [-0.02, 4.18, 17.39], [2.07, 6.3, 16.58], [-2.11, 2.11, 7.73], [-0.0, 8.43, 7.41], [-0.0, 8.43, 10.61], [-2.11, 2.11, 10.65], [-2.1, 2.11, 13.59], [0.01, 8.44, 13.68], [0.03, 8.51, 17.39], [-2.09, 2.11, 16.47], [-0.64, 5.02, 30.85], [1.46, 5.72, 30.52], [-0.64, 5.01, 28.63], [1.46, 5.72, 28.01], [0.06, 6.42, 26.93], [2.16, 7.12, 26.24], [0.06, 6.42, 24.47], [2.17, 7.12, 23.76], [-1.35, 7.12, 22.7], [0.75, 7.82, 22.07], [-1.36, 7.1, 20.18], [0.77, 7.82, 19.84], [0.76, 7.82, 30.85], [2.86, 8.53, 30.52], [0.76, 7.82, 28.63], [2.86, 8.52, 28.01], [1.46, 9.23, 26.93], [-0.64, 1.51, 26.24], [1.46, 9.23, 24.47], [-0.64, 1.5, 23.76], [0.06, 9.93, 22.71], [-2.05, 2.21, 22.07], [0.07, 9.95, 20.22], [-2.05, 2.21, 19.69], [-2.05, 2.21, 30.85], [0.06, 2.91, 30.52], [-2.05, 2.21, 28.63], [0.06, 2.91, 28.01], [-1.35, 3.61, 26.93], [0.76, 4.31, 26.24], [-1.35, 3.61, 24.47], [0.77, 4.31, 23.76], [-2.75, 4.32, 22.7], [-0.63, 5.01, 22.06], [-2.73, 4.31, 20.21], [-0.65, 5.02, 19.83], [-6.26, 7.82, 30.85], [-4.16, 8.53, 30.52], [-6.26, 7.82, 28.63], [-4.15, 8.52, 28.01], [-5.56, 9.23, 26.93], [-3.45, 9.93, 26.24], [-5.55, 9.23, 24.46], [-3.45, 9.93, 23.75], [1.46, 5.72, 22.7], [-4.85, 10.63, 22.04], [1.48, 5.74, 20.17], [-4.83, 10.65, 19.7], [-4.85, 10.63, 30.85], [-2.75, 11.33, 30.52], [-4.86, 10.63, 28.63], [-2.75, 11.33, 28.01], [-4.15, 12.03, 26.93], [-6.26, 4.31, 26.24], [-4.16, 12.03, 24.47], [-6.26, 4.31, 23.77], [2.86, 8.52, 22.7], [-7.66, 5.01, 22.06], [2.84, 8.53, 20.21], [-7.66, 5.02, 19.83], [-7.66, 5.02, 30.85], [-5.56, 5.72, 30.52], [-7.66, 5.01, 28.63], [-5.56, 5.72, 28.01], [-6.96, 6.42, 26.93], [-4.86, 7.12, 26.24], [-6.96, 6.42, 24.47], [-4.86, 7.12, 23.75], [0.06, 2.91, 22.71], [-6.26, 7.82, 22.04], [0.05, 2.89, 20.22], [-6.28, 7.85, 19.71], [-3.45, 6.42, 30.85], [-1.35, 7.12, 30.52], [-3.45, 6.42, 28.63], [-1.35, 7.12, 28.01], [-2.75, 7.82, 26.93], [-0.64, 8.53, 26.24], [-2.75, 7.82, 24.46], [-0.65, 8.53, 23.76], [-4.15, 8.53, 22.7], [-2.04, 9.23, 22.04], [-4.15, 8.53, 20.23], [-2.03, 9.2, 19.71], [-2.05, 9.23, 30.85], [0.06, 9.93, 30.52], [-2.05, 9.23, 28.63], [0.06, 9.93, 28.01], [-1.35, 10.63, 26.93], [-3.45, 2.91, 26.24], [-1.35, 10.63, 24.47], [-3.46, 2.91, 23.77], [-2.75, 11.33, 22.71], [-4.86, 3.62, 22.06], [-2.73, 11.32, 20.17], [-4.86, 3.6, 19.84], [-4.85, 3.61, 30.85], [-2.75, 4.31, 30.52], [-4.86, 3.61, 28.63], [-2.75, 4.31, 28.01], [-4.15, 5.01, 26.93], [-2.05, 5.72, 26.24], [-4.15, 5.02, 24.47], [-2.05, 5.72, 23.76], [-5.56, 5.72, 22.71], [-3.46, 6.42, 22.04], [-5.58, 5.72, 20.16], [-3.48, 6.4, 19.71]], "largest_force_eV_per_A": 0.034}, "run_times": ["structure search with the learned potential PET-MAD and D3 (148 atoms): 167 s on 16 vCPUs (AMD EPYC).", "r²SCAN+rVV10 relaxation of a slab in our DFT code, 3 runs (40 to 148 atoms): 29 to 298 s each on 16 vCPUs (AMD EPYC).", "r²SCAN+rVV10 single point of a slab in our DFT code, 3 runs (40 to 148 atoms): 35 to 344 s each on 16 vCPUs (AMD EPYC, Intel Xeon)."]}